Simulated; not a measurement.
{"formula": "Cs2SnP2Se6", "space_group": "P2_1/c", "property": "relaxed structure and ground state", "method": {"name": "r²SCAN+rVV10", "program": "dft", "spin_orbit_shift_from": {"band gap": "r²SCAN+rVV10+SOC", "formation energy": "r²SCAN+rVV10+SOC"}, "in_general": "The crystal is relaxed with density functional theory in a plane-wave PAW code, using r²SCAN+rVV10, with spin. That is r²SCAN, a meta-GGA functional, with the nonlocal rVV10 term for dispersion forces. DFT starts from a learned potential's guess (PET-MAD or PET-OMat) where that lies near the starting structure, and from the starting structure too where the guess goes far. A few collinear magnetic orders are tried wherever a moment survives, and the relaxation keeps the starting symmetry unless such an order lowers it. All this is at 0 K, for perfectly ordered crystals, without zero-point energy, spin–orbit coupling or a Hubbard U."}, "values": {"volume_Å3_per_atom": 32.89, "density_g_per_cm3": 4.22, "formation_energy_eV_per_atom": -0.719, "cohesive_energy_eV_per_atom": 3.29, "band_gap_eV": 2.21, "least_direct_gap_eV": 2.21, "formation_energy_with_spin_orbit_eV_per_atom": -0.716, "band_gap_with_spin_orbit_eV": 2.2, "magnetic_order": "none"}, "structure": {"cell": {"a": 10.08, "b": 12.77, "c": 11.274, "beta": 94.26}, "sites": [["Cs", "4e", 0.1093, 0.1628, 0.1012], ["Cs", "4e", 0.3426, 0.6549, 0.8418], ["Sn", "4e", 0.2871, 0.0254, 0.7242], ["P", "4e", 0.0165, 0.0408, 0.4125], ["P", "4e", 0.4684, 0.5797, 0.4648], ["Se", "4e", -0.0038, 0.582, 0.7743], ["Se", "4e", 0.1532, 0.65, 0.1138], ["Se", "4e", 0.2073, 0.1163, 0.4279], ["Se", "4e", 0.2484, 0.564, 0.4421], ["Se", "4e", 0.4621, 0.1976, 0.91], ["Se", "4e", 0.4559, 0.0946, 0.2106]], "relaxed_in": "r²SCAN+rVV10", "starting_structure": "a measured one from the Crystallography Open Database", "before_relaxation": {"space_group": "P2_1/c", "cell": {"a": 10.23, "b": 12.99, "c": 10.95, "beta": 94.53}, "sites": [["Cs", "4e", 0.114, 0.1658, 0.0978], ["Cs", "4e", 0.3426, 0.6563, 0.8407], ["Sn", "4e", 0.2774, 0.0184, 0.7303], ["P", "4e", 0.022, 0.0396, 0.4123], ["P", "4e", 0.4707, 0.5792, 0.4663], ["Se", "4e", 0.0004, 0.5792, 0.7695], ["Se", "4e", 0.1366, 0.6526, 0.1178], ["Se", "4e", 0.2126, 0.1068, 0.4346], ["Se", "4e", 0.2551, 0.5718, 0.4591], ["Se", "4e", 0.4426, 0.1911, 0.9076], ["Se", "4e", 0.4643, 0.094, 0.217]]}}, "measured": ["Measured at 293 K: a = 10.230 Å, b = 12.990 Å, c = 10.950 Å and β = 94.53° (Haynes et al., Journal of the American Chemical Society, 2017; COD 4131436). The relaxed volume is 0.2% smaller. In the measured cell, the relaxed fractional coordinates put every atom within 0.22 Å of its measured place. One Cs atom's nearest Sn in the measured crystal lies at 4.40 Å, and in the relaxed one those two lie 4.20 Å apart. Either the calculation or the measurement may be at fault, since published coordinates are often much less sure than the cell."], "notes_on_the_results": {"notes": ["Relaxed Cs₂SnP₂Se₆: space group P2_1/c, 44 atoms in the primitive cell, 32.89 Å³ per atom, 4.22 g/cm³", "Neighbours: Cs1 has 11 Se at 3.61 to 4.41 Å [1 more Se at 5.11 Å]. Cs2 has 9 Se at 3.61 to 3.97 Å [1 more Se at 4.68 Å]. Sn has 5 Se (4 at 2.76 to 3.05 and 1 at 3.43 Å) [1 more Se at 3.57 Å]. P1 and P2 have 3 Se at 2.15 to 2.22 Å and 1 P at 2.26 to 2.28 Å. Se1 has 1 P at 2.21 Å, 1 Sn at 2.95 Å (P–Se–Sn 82°) and 4 Cs (3 at 3.64 to 3.90 and 1 at 4.41 Å). Se2 has 1 P at 2.21 Å, 1 Sn at 2.85 Å (P–Se–Sn 84°) and 4 Cs at 3.73 to 4.31 Å. Se3 has 1 P at 2.15 Å and 3 Cs (1 at 3.61, 1 at 3.79 and 1 at 3.87 Å). Se4 and Se6 have 1 P at 2.18 to 2.22 Å, 1 Sn at 2.76 to 3.05 Å (P–Se–Sn 80 to 86°) and 3 Cs at 3.72 to 3.90 Å. Se5 has 1 P at 2.15 Å, 1 Sn at 3.43 Å and 3 Cs (1 at 3.61, 1 at 3.80 and 1 at 4.32 Å). The shortest Sn–P distance is 3.43 Å and Cs–P 3.84 Å.", "Formation energy: −0.719 eV per atom, from bcc Cs (space group Im-3m), grey Sn (space group Fd-3m), black P (space group Cmce; measured enthalpies usually start from red P or else from white P, which lies higher) and trigonal Se (space group P3_121).", "Magnetism: no moments survive from a start with parallel spins.", "Band gap (r²SCAN+rVV10): 2.21 eV, direct, at Γ. The valence bands are as high at a point near k = (0.08, 0, 0.15), to within 0.01 eV. Here k is in the reciprocal axes of the conventional cell.", "Band gap in r²SCAN+rVV10, with spin–orbit coupling: 2.20 eV, against 2.21 eV without it. With it the least direct gap is 2.21 eV.", "In r²SCAN+rVV10 the coupling raises the formation energy by 0.003 eV per atom, to −0.716."]}, "run_times": {"this_calculation": ["The learned potential PET-MAD, first guess at the structure, which DFT may not use (44 atoms): 12 s on 4 vCPUs (AMD EPYC).", "r²SCAN+rVV10 single point, 2 runs (44 atoms): 36 s (36 k-points) and 1.8 min (8 k-points, spin-polarised) on 16 vCPUs.", "r²SCAN+rVV10 single point (44 atoms, 4 k-points): 26 s on 4 vCPUs (AMD EPYC).", "r²SCAN+rVV10 relaxation (44 atoms, 8 k-points, 10 steps): 2.2 min on 16 vCPUs (Intel Xeon).", "r²SCAN+rVV10 single point with band energies, 3 runs (44 atoms, 8 k-points): from 33 s to 92 s (both of those: bands at 20 k-points) on 16 vCPUs, summing to 2.9 min.", "r²SCAN+rVV10+SOC single point with band energies (44 atoms, 4 k-points, bands at 12 k-points): 79 s on 16 vCPUs (AMD EPYC).", "Together these used 2.4 vCPU-hours."]}}